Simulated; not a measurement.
{"formula": "Cu2MnGeTe4", "space_group": "I-42m", "property": "phonon spectrum", "method": {"name": "harmonic phonons by finite displacements in r²SCAN+rVV10", "program": "The DFT code for the forces and phonopy 4.13 for the interpolation, with our own scripts for the force constants and sums", "known_error": "In our tests of r²SCAN on magnetic insulators, mostly with a U, the highest optical frequency at Γ, without any longitudinal shift, was typically 1% from the measured one and at worst 35% (17 crystals), and the entropy, which lacks the spins' part, up to 22% too low (4)."}, "notes": ["The force constants are from frozen waves at 6 distinct wavevectors, on a superlattice that is at least 12 Å across.", "Its magnetic state has less symmetry than its space group, as has any distortion that comes with it, which can split modes, and where it makes two kinds of one named point, the softer is listed.", "The band gap in r²SCAN+rVV10 is too small for Born charges, so the LO–TO splitting is left out near Γ, and the top of each band of modes may be too low. So may the highest frequency, and any gap between the bands may be too wide or not be real.", "The sums over the modes are given whether or not the crystal survives to each temperature, and leave out anharmonicity, thermal expansion and the spins' part.", "An instability between the calculated wavevectors could be missed, as could a weak one to a uniform strain.", "The Debye temperature is that of a Debye spectrum with the same mean frequency, and can lie far from the usual one, which rests on the sound waves.", "The dispersion's lines are in the reciprocal axes of the conventional cell, and run from Γ up to the wave that doubles the primitive cell. A point with * is interpolated, which is least sure for the lowest branches, and can make a real mode imaginary. The moments make some equivalent directions unlike. Each line is only one of those, and its indices don't say which. Without the LO–TO splitting, its longitudinal modes may be too low at ζ = 0, and any interpolated point is less sure.", "Wavevectors q are in the reciprocal axes of the conventional cell.", "The values leave out spin–orbit coupling.", "The remaining notes are on the crystal's structure and ground state.", "The ground state's band edges weren't searched for again with spin–orbit coupling, so its gap with that may be too wide. The ground state's two gaps alone don't show whether spin–orbit coupling has inverted the bands.", "r²SCAN+rVV10 can choose the wrong magnetic order, or give one to a crystal that really has none."], "caution": "Some of these results are doubtful; see the notes after them.", "values": {"has_imaginary_modes": false, "highest_frequency_cm-1": 229, "optical_frequencies_at_gamma_cm-1": [47, 47, 65, 75, 75, 77, 124, 137, 141, 148, 158, 158, 177, 178, 179, 188, 189, 197, 209, 209, 223], "frequencies_at_zone_boundary_cm-1": {"q = (1/2, 1/2, 0)": [35, 39, 42, 42, 42, 51, 66, 73, 112, 112, 127, 132, 160, 163, 166, 169, 178, 180, 187, 188, 199, 212, 216, 224], "q = (0, 0, 1)": [39, 39, 49, 49, 51, 58, 60, 60, 91, 91, 141, 149, 158, 161, 161, 172, 179, 179, 188, 188, 192, 216, 216, 229], "q = (1/2, 0, 1/2)": [40, 45, 54, 58, 58, 65, 73, 79, 92, 103, 118, 130, 152, 153, 173, 174, 180, 180, 190, 191, 193, 214, 214, 219]}, "dispersion_cm-1": {"(ζ, 0, 0)": {"ζ = 0": [0, 0, 0, 47, 47, 65, 75, 75, 77, 124, 137, 141, 148, 158, 158, 177, 179, 179, 188, 189, 197, 209, 209, 223], "ζ = 1/4*": [25, 32, 46, 48, 56, 60, 71, 74, 81, 119, 129, 137, 148, 156, 164, 178, 178, 180, 189, 191, 195, 211, 212, 220], "ζ = 1/2*": [43, 46, 51, 52, 65, 69, 69, 78, 91, 110, 112, 132, 150, 155, 172, 177, 178, 181, 191, 192, 193, 213, 217, 217], "ζ = 3/4*": [43, 48, 51, 52, 55, 61, 64, 65, 96, 96, 127, 138, 157, 157, 171, 174, 177, 180, 190, 191, 192, 215, 217, 224], "ζ = 1": [39, 39, 49, 49, 51, 58, 60, 60, 91, 91, 141, 149, 158, 161, 161, 172, 179, 179, 188, 188, 192, 216, 216, 229]}, "(ζ, ζ, 0)": {"ζ = 0": [0, 0, 0, 47, 47, 65, 75, 75, 77, 124, 137, 141, 148, 158, 158, 177, 179, 179, 188, 189, 197, 209, 209, 223], "ζ = 1/8*": [17, 20, 36, 48, 51, 62, 72, 74, 79, 122, 133, 138, 148, 159, 160, 178, 178, 179, 189, 190, 196, 210, 211, 222], "ζ = 1/4*": [30, 39, 49, 51, 55, 65, 67, 71, 81, 121, 127, 134, 150, 160, 163, 177, 178, 180, 189, 193, 194, 212, 213, 220], "ζ = 3/8*": [36, 45, 46, 48, 48, 53, 59, 76, 96, 121, 126, 131, 156, 161, 165, 173, 178, 181, 189, 189, 197, 212, 215, 223], "ζ = 1/2": [35, 39, 42, 42, 42, 51, 66, 73, 112, 112, 127, 132, 160, 163, 166, 169, 178, 180, 187, 188, 199, 212, 216, 224]}, "(0, 0, ζ)": {"ζ = 0": [0, 0, 0, 47, 47, 65, 75, 75, 77, 124, 137, 141, 148, 158, 158, 177, 179, 179, 188, 189, 197, 209, 209, 223], "ζ = 1/4*": [13, 13, 25, 47, 47, 63, 73, 73, 74, 126, 136, 139, 151, 158, 158, 177, 179, 179, 188, 189, 197, 210, 210, 224], "ζ = 1/2*": [26, 26, 48, 48, 48, 58, 67, 69, 69, 122, 134, 143, 155, 159, 159, 175, 179, 179, 188, 189, 195, 213, 213, 226], "ζ = 3/4*": [35, 35, 48, 48, 53, 60, 63, 63, 71, 108, 139, 147, 158, 160, 160, 173, 179, 179, 188, 188, 193, 215, 215, 228], "ζ = 1": [39, 39, 49, 49, 51, 58, 60, 60, 91, 91, 141, 149, 158, 161, 161, 172, 179, 179, 188, 188, 192, 216, 216, 229]}}, "density_of_states": {"bin_width_cm-1": 20, "percent_of_modes": [0, 4, 17, 12, 2, 6, 8, 8, 16, 14, 9, 3]}, "mean_frequency_cm-1": 130, "mean_frequency_by_element_cm-1": {"Cu": 130, "Mn": 154, "Ge": 174, "Te": 114}, "debye_temperature_of_the_mean_frequency_K": 250, "widest_gap_cm-1": 10, "branch_groups": [{"branches": 18, "range_cm-1": [0, 181], "kinetic_energy_percent": {"Te": 57, "Cu": 33}}, {"branches": 3, "range_cm-1": [187, 199], "kinetic_energy_percent": {"Mn": 65, "Te": 32}}, {"branches": 3, "range_cm-1": [209, 229], "kinetic_energy_percent": {"Ge": 70, "Te": 28}}], "zero_point_energy_meV_per_atom": 24.2, "vibrational_free_energy_meV_per_atom": {"50 K": 23, "100 K": 17, "200 K": -9, "298 K": -46, "600 K": -203, "1000 K": -472}, "vibrational_entropy_J_per_K_mol_atoms": {"50 K": 6.9, "100 K": 16.9, "200 K": 31.5, "298 K": 40.8, "600 K": 57.9, "1000 K": 70.6}, "isochoric_heat_capacity_J_per_K_mol_atoms": {"50 K": 10.4, "100 K": 18.3, "200 K": 22.9, "298 K": 24.0, "600 K": 24.7, "1000 K": 24.9}, "isochoric_specific_heat_at_298_K_J_per_g_K": 0.251, "mean_on_site_force_constant_N_per_m": {"Cu": 73, "Mn": 88, "Ge": 150, "Te": 123}, "rms_displacement_along_one_axis_at_298_K_Å": {"Cu": 0.136, "Mn": 0.129, "Ge": 0.107, "Te": 0.112}, "rms_displacement_along_one_axis_at_0_K_Å": {"Cu": 0.053, "Mn": 0.052, "Ge": 0.043, "Te": 0.04}, "rms_displacement_by_axis_at_298_K_Å": {"Cu": {"c": 0.141, "perpendicular to c": 0.133}, "Mn": {"c": 0.136, "perpendicular to c": 0.125}, "Ge": {"c": 0.104, "perpendicular to c": 0.109}, "Te": {"c": 0.112, "perpendicular to c": 0.112}}}, "structure": {"cell": {"a": 6.079, "c": 11.873}, "sites": [["Cu", "4d", 0, 0.5, 0.25], ["Mn", "2a", 0, 0, 0], ["Ge", "2b", 0, 0, 0.5], ["Te", "8i", 0.2433, 0.2433, 0.3658]], "relaxed_in": "r²SCAN+rVV10", "starting_structure": "a calculated one from the Materials Project"}, "ground_state": {"method": "r²SCAN+rVV10", "program": "dft", "energy_above_hull_meV_per_atom": 26, "magnetic_order": "antiferromagnetic"}, "notes_on_the_results": {"notes": ["With so small a gap the electrons are smeared by 0.15 eV, as a metal's are, which can put some of them across it.", "The zone's boundary is listed only where a wave doubles the cell. The softest mode there has 62% of its kinetic energy on Te and 38% on Cu, and moves the atoms mostly perpendicular to c. Cu moves furthest.", "The forces are those of its calculated antiferromagnetic order at 0 K.", "The remaining notes are on the crystal's structure and ground state.", "Calculated moments can open a gap as narrow as this crystal's in one that is really a metal, as r²SCAN's do in TaSe₂, though a real gap may also be wider."]}, "run_times": {"this_property": ["r²SCAN+rVV10 single point, 114 runs (spin-polarised): from 68 s (16 atoms, 240 k-points) to 8.1 min (32 atoms, 120 k-points) on 16 vCPUs (Intel Xeon), summing to 7.1 h.", "phonopy, phonon spectrum and thermal properties from given force constants (8 atoms): 2 s on 4 vCPUs (AMD EPYC).", "phonopy, phonon density of states from given force constants (8 atoms): 2 s on 4 vCPUs (AMD EPYC).", "phonopy, phonon dispersion from given force constants (8 atoms): 2 s on 4 vCPUs (AMD EPYC).", "Together these used 113 vCPU-hours."]}}